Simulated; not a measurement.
{"formula": "LiSmSn", "space_group": "P6_3mc", "property": "optical response and colour of a metal", "method": {"name": "r²SCAN", "program": "our DFT code", "known_error": "In our tests on 21 metals, its reflectance near 633 nm missed the measured one by 4 percentage points in the median, but by 19 to 28 in copper, TiN and AuAl₂, and in an earlier test by 38 in VN."}, "notes": ["The spectrum is that of independent particles, without local fields or spin–orbit coupling. The free electrons' damping isn't calculated, but taken as 0.1 eV. The transitions between bands are smeared by 0.1 eV, and their lifetimes, which would smooth peaks and dips, are left out.", "A reflectance is a flat surface's at normal incidence, and the colour is that of its mirror reflection in daylight. They and ε are means over polarisations. The film is free-standing and has that mean ε, and the sunlight is AM1.5G. The sphere is far smaller than the wavelength, and a value for a range is a mean over photon energy.", "The 4f electrons of Sm are held in the core, so every transition from or to them is missing.", "The lowest plasmon is taken as the first energy at which ε₁ rises through zero with an ε₂ under 2, or under 5 if that zero is sharp. The strongest peak of energy loss can lie far higher. Over 8 eV ε₁ often grazes zero, so the plasmon can be many eV wide, and another zero could have counted. Its energy hasn't been tested against measurement.", "The remaining notes are on the crystal's structure and ground state.", "Sm is calculated as trivalent, with its 4f electrons held in the core, so their moment and levels are left out. Its PAW file is pslibrary's, regenerated with an added f projector that was set by agreement with VASP.", "The ground state's values with spin–orbit coupling are our DFT code's without it, plus the changes that VASP finds in r²SCAN, since our DFT code can't add it with our PAW files that hold 4f electrons in the core."], "caution": "The crystal's structure or ground state is in some doubt; see the notes after the results.", "values": {"unscreened_plasma_energy_of_free_electrons_eV": 1.69, "least_unscreened_plasma_energy_over_polarisations_eV": 1.51, "polarisation_of_plasmon_and_onset": "across c", "lowest_plasmon_eV": 12.94, "interband_onset_eV": null, "reflectance_percent": {"450 nm": 38, "550 nm": 47, "633 nm": 51, "650 nm": 50}, "permittivity_at_633_nm": {"ε1": 1.6, "ε2": 20}, "interband_ε2": {"0.5 eV": 14, "0.75 eV": 16, "1 eV": 18, "1.25 eV": 17, "1.5 eV": 19, "2 eV": 19, "3 eV": 9.0, "5 eV": 10}, "colour_CIELAB": {"L*": 74, "a*": 1, "b*": 10, "C*": 10}, "sunlight_absorbed_by_an_opaque_piece_percent": 54, "daylight_through_a_10_nm_film_percent": 32, "width_of_hyperbolic_range_eV": 0.0, "absorption_of_a_small_sphere_in_water_um2_per_um3": {"400 to 700 nm": 18, "700 to 1350 nm": 4.9}, "mean_interband_ε2_from_800_to_2500_nm": 17}, "structure": {"cell": {"a": 9.435, "c": 7.582}, "sites": [["Li", "2b", "1/3", "2/3", 0], ["Li", "6c", 0.1668, 0.8332, 0.3858], ["Sm", "2a", 0, 0, 0.1746], ["Sm", "6c", 0.4889, 0.5111, 0.6801], ["Sn", "2b", "1/3", "2/3", 0.4134], ["Sn", "6c", 0.1667, 0.8333, 0.9445]], "relaxed_in": "r²SCAN", "starting_structure": "a calculated one from the Materials Project"}, "ground_state": {"method": "r²SCAN", "program": "our DFT code", "energy_above_hull_meV_per_atom": 0, "magnetic_order_without_4f_moments": "none"}, "notes_on_the_results": {"notes": ["The free electrons' plasma energy is 1.69 eV (1.8 across c and 1.5 along c). The plasmon is given for light polarised across c, where the crystal conducts best. That polarisation's ε₁ first rises through zero at 0.52 eV, but with an ε₂ of 14 that is too damped to count as a plasmon. The lowest zero that is sharp, or has little loss, is the plasmon at 12.94 eV.", "Up to 8 eV, the mean ε₂ of the transitions between bands has local peaks of 21 at 1.8 eV and 11 at 4.8 eV. For light polarised across c, the ε₂ of the transitions between bands is already over 1 at 0.3 eV, the lowest energy that is looked at, so no onset is given. A clear window, in which it stays under 1 just above the plasmon, is looked for only where the plasmon lies under 5 eV.", "At 633 nm, by axis, ε is 2.5 + 15i across c and 0.03 + 30i along c. Depending on the polarisation, it reflects 46% across c and 60% along c, a contrast of 14 points.", "The absorption of a small sphere of it in water has no strong, clear peak between 0.5 and 5 eV, but rises to 49 μm² per μm³ by 5 eV. The sphere's plasmon needs ε₁ near −3.5 and a small ε₂.", "From 1.96 eV to 2.59 eV, ε₁ is negative for one polarisation and positive for another, and that is the widest of several such stretches. But to count as hyperbolic it has to be larger in size than ε₂ in both, and no such range is 0.05 eV wide. Within that stretch it comes nearest at 2.39 eV, where ε is 1.5 + 10i across c and −2.0 + 13i along c.", "The remaining notes are on the crystal's structure and ground state.", "Learned potentials relaxed some other structures of this formula and put them higher, and DFT didn't calculate them, so one may still be lower."]}, "run_times": {"this_property": ["Our DFT code, r²SCAN single point with independent-particle optics (24 atoms, 150 k-points, 202 empty bands, k·p interpolation between the k-points): 45 min on 16 vCPUs (Intel Xeon 6975P-C)."]}}